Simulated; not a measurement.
{"series": "O between the atoms in GaP, at each charge, as a scatterer of heat", "what_changes": "the charge", "about": "These values are gathered from the members' own records, and the series may have further members that aren't given here. A pair of members is compared in the methods that have both. The methods disagree on it if two put it in opposite orders, each by more than any stated margin, and it's otherwise too close to tell if one is within that margin. Signs are counted likewise. A percentage is null where the mean size is within the margin. Agreement between methods doesn't show that they're right.", "quantities": [{"quantity": "the thermal resistivity that 1e20 defects per cm³ add at 300 K, in m K/kW", "methods_and_checks": ["Each value is from VASP's force constants in that method, our T-matrix for one defect, and phono3py's Boltzmann equation, with our own sum over the three lowest branches. HSE06 and PBEsol take part of their force constants from r²SCAN, so the three aren't independent. Scattering by free carriers is left out, and for dopants that give them the measured added resistivity is typically four times r²SCAN's. For other impurities r²SCAN's is typically off by a factor of 1.6, either way. Both missed our pass mark of 1.5. Defects nearly always lower the conductivity, so the tally of signs says little here."], "members": [{"member": "a charge of 0", "note": "It's rough in every method, for a reason that its own record gives.", "r²SCAN": 8.76, "HSE06": 10.5, "PBEsol": 8.78}, {"member": "a charge of −2", "r²SCAN": 15.7, "HSE06": 15.1, "PBEsol": 15.5}], "agreement": {"all methods": {"on_each_member's_sign": {"agree": 2, "disagree": 0}, "on_each_pair's_order": {"agree": 1, "disagree": 0}}, "HSE06 against r²SCAN": {"on_each_member's_sign": {"agree": 2, "disagree": 0}, "on_each_pair's_order": {"agree": 1, "disagree": 0}, "mean_difference": 0.57, "mean_absolute_difference_as_percent_of_the_mean_size": 9.6, "mean_absolute_difference_in_changes_between_members_as_percent_of_their_mean_size": 33.7}, "PBEsol against r²SCAN": {"on_each_member's_sign": {"agree": 2, "disagree": 0}, "on_each_pair's_order": {"agree": 1, "disagree": 0}, "mean_difference": -0.09, "mean_absolute_difference_as_percent_of_the_mean_size": 0.9, "mean_absolute_difference_in_changes_between_members_as_percent_of_their_mean_size": 3.2}}}, {"quantity": "the fall in the conductivity, as a mean over directions, at 300 K with 1e20 defects per cm³, in per cent", "methods_and_checks": ["Each value is from VASP's force constants in that method, our T-matrix for one defect, and phono3py's Boltzmann equation, with our own sum over the three lowest branches. HSE06 and PBEsol take part of their force constants from r²SCAN, so the three aren't independent. Scattering by free carriers is left out, and for dopants that give them the measured added resistivity is typically four times r²SCAN's. For other impurities r²SCAN's is typically off by a factor of 1.6, either way. Both missed our pass mark of 1.5. Defects nearly always lower the conductivity, so the tally of signs says little here."], "members": [{"member": "a charge of 0", "note": "It's rough in every method, for a reason that its own record gives.", "r²SCAN": 47.3, "HSE06": 54.2, "PBEsol": 46.3}, {"member": "a charge of −2", "r²SCAN": 61.7, "HSE06": 63.1, "PBEsol": 60.4}], "agreement": {"margin": 1.0, "all methods": {"on_each_member's_sign": {"agree": 2, "disagree": 0}, "on_each_pair's_order": {"agree": 1, "disagree": 0}}, "HSE06 against r²SCAN": {"on_each_member's_sign": {"agree": 2, "disagree": 0}, "on_each_pair's_order": {"agree": 1, "disagree": 0}, "mean_difference": 4.15, "mean_absolute_difference_as_percent_of_the_mean_size": 7.6, "mean_absolute_difference_in_changes_between_members_as_percent_of_their_mean_size": 38.2}, "PBEsol against r²SCAN": {"on_each_member's_sign": {"agree": 2, "disagree": 0}, "on_each_pair's_order": {"agree": 1, "disagree": 0}, "mean_difference": -1.15, "mean_absolute_difference_as_percent_of_the_mean_size": 2.1, "mean_absolute_difference_in_changes_between_members_as_percent_of_their_mean_size": 2.1}}}]}